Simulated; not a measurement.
{"formula": "LiTaTe3O12", "space_group": "P1", "property": "electric field gradients and quadrupole couplings", "method": {"name": "r²SCAN", "program": "dft", "known_error": "In our tests on 74 crystals, 83 quadrupole couplings of various elements lay typically 10% from the measured ones, and within 25% four times in five, though small ones can be far off."}, "notes": ["The gradients are for atoms at rest. Vzz is the tensor's principal value of largest size. A coupling is the size of eQVzz/h, for the isotope's tabulated quadrupole moment Q (Stone, IAEA, INDC(NDS)-0833, 2021). A site's number counts its element's sites in the structure's order.", "Spin–orbit coupling is left out, which can move the gradients at and beside Ta and Te. In our tests it moved some heavy elements' by next to nothing, and Bi's in Bi₂Se₃ by over half.", "The remaining notes are on the crystal's structure and ground state.", "The gap in r²SCAN is typically 20 to 30% too narrow, by our tests."], "values": {"sites": {"Li": {"Vzz_1e21_V_per_m2": 0.121, "asymmetry": 0.22, "Vzz_axis": "at 75° to its shortest bond (to O)", "isotope": "7Li", "quadrupole_coupling_size_MHz": 0.117, "highest_NQR_line_MHz": 0.059}, "Ta": {"Vzz_1e21_V_per_m2": -9.0, "asymmetry": 0.21, "isotope": "181Ta", "quadrupole_coupling_size_MHz": 690, "highest_NQR_line_MHz": 147}, "Te1": {"Vzz_1e21_V_per_m2": 14.2, "asymmetry": 0.14}, "Te2": {"Vzz_1e21_V_per_m2": -3.06, "asymmetry": 0.67}, "Te3": {"Vzz_1e21_V_per_m2": -14.0, "asymmetry": 0.22}, "O1": {"Vzz_1e21_V_per_m2": 12.8, "asymmetry": 0.07, "isotope": "17O", "quadrupole_coupling_size_MHz": 7.9, "highest_NQR_line_MHz": 2.37}, "O2": {"Vzz_1e21_V_per_m2": 15.7, "asymmetry": 0.59, "isotope": "17O", "quadrupole_coupling_size_MHz": 9.69, "highest_NQR_line_MHz": 2.74}, "O3": {"Vzz_1e21_V_per_m2": 11.8, "asymmetry": 0.22, "isotope": "17O", "quadrupole_coupling_size_MHz": 7.31, "highest_NQR_line_MHz": 2.17}, "O4": {"Vzz_1e21_V_per_m2": 12.5, "asymmetry": 0.02, "isotope": "17O", "quadrupole_coupling_size_MHz": 7.75, "highest_NQR_line_MHz": 2.32}, "O5": {"Vzz_1e21_V_per_m2": 16.7, "asymmetry": 0.43, "isotope": "17O", "quadrupole_coupling_size_MHz": 10.4, "highest_NQR_line_MHz": 3.0}, "O6": {"Vzz_1e21_V_per_m2": 16.5, "asymmetry": 0.47, "isotope": "17O", "quadrupole_coupling_size_MHz": 10.2, "highest_NQR_line_MHz": 2.95}, "O7": {"Vzz_1e21_V_per_m2": 15.7, "asymmetry": 0.58, "isotope": "17O", "quadrupole_coupling_size_MHz": 9.7, "highest_NQR_line_MHz": 2.75}, "O8": {"Vzz_1e21_V_per_m2": 12.0, "asymmetry": 0.12, "isotope": "17O", "quadrupole_coupling_size_MHz": 7.41, "highest_NQR_line_MHz": 2.22}, "O9": {"Vzz_1e21_V_per_m2": 17.1, "asymmetry": 0.46, "isotope": "17O", "quadrupole_coupling_size_MHz": 10.6, "highest_NQR_line_MHz": 3.05}, "O10": {"Vzz_1e21_V_per_m2": 12.1, "asymmetry": 0.11, "isotope": "17O", "quadrupole_coupling_size_MHz": 7.46, "highest_NQR_line_MHz": 2.23}, "O11": {"Vzz_1e21_V_per_m2": 16.5, "asymmetry": 0.41, "isotope": "17O", "quadrupole_coupling_size_MHz": 10.2, "highest_NQR_line_MHz": 2.97}, "O12": {"Vzz_1e21_V_per_m2": 13.4, "asymmetry": 0.05, "isotope": "17O", "quadrupole_coupling_size_MHz": 8.3, "highest_NQR_line_MHz": 2.49}}}, "structure": {"cell": {"a": 5.051, "b": 5.303, "c": 7.332, "alpha": 86.44, "beta": 89.95, "gamma": 89.89}, "sites": [["Li", "1a", -0.0025, -0.0097, -0.0036], ["Ta", "1a", 0.9919, 0.5665, 0.7783], ["Te", "1a", 0.4915, 0.0717, 0.7822], ["Te", "1a", 0.4993, 0.0709, 0.2888], ["Te", "1a", 0.997, 0.5663, 0.2872], ["O", "1a", 0.1139, 0.5709, 0.5292], ["O", "1a", 0.1877, 0.8827, 0.2214], ["O", "1a", 0.1869, 0.2535, 0.8505], ["O", "1a", 0.2972, 0.777, 0.8448], ["O", "1a", 0.3071, 0.3762, 0.2209], ["O", "1a", 0.3675, 0.0703, 0.5332], ["O", "1a", 0.6258, 0.0741, 0.039], ["O", "1a", 0.6761, 0.3773, 0.7334], ["O", "1a", 0.6878, 0.7625, 0.353], ["O", "1a", 0.802, 0.8894, 0.7409], ["O", "1a", 0.8095, 0.2574, 0.3506], ["O", "1a", 0.8898, 0.5846, 0.043]], "relaxed_in": "r²SCAN", "starting_structure": "a guess, made by putting other elements into another crystal's structure, and relaxing or resizing it with learned potentials"}, "ground_state": {"method": "r²SCAN", "program": "dft", "energy_above_hull_meV_per_atom": 4, "magnetic_order": "none"}, "run_times": {"this_property": ["r²SCAN single point with electric field gradients (17 atoms, 200 k-points): 26 s on 16 vCPUs (Intel Xeon)."]}}